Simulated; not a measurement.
{"property": "XPS core-level shifts at a defect", "host": "zinc-blende GaP", "formula": "GaP", "space_group": "F-43m", "defect": "Pd on a site of Ga", "symbol": "Pd_Ga(-3)", "charge": -3, "series": ["Core-level shifts of the host's atoms around a guest on a site of Ga in zinc-blende GaP"], "method": "Every value is calculated by DFT, and not measured, in the plane-wave PAW program VASP 6.6.1. The cell has 216 sites, on a lattice from r²SCAN in our DFT code, with one mean-value k-point, a cutoff of 410 eV, a finer grid for the density than usual and the PAW files Ga_GW, P_GW and Pd. The Ga that gets a hole has Ga_d_GW instead, whose d shell is in the valence, both with the hole and without, but not in the relaxation or the table of atoms. The start is the lowest state of this charge in an earlier search of many sites, shapes and spins, in r²SCAN and HSE06. Its relaxation is in the meta-GGA r²SCAN, as a closed shell. That state's bonds, charges and core levels are used to choose at most three atoms, within 5.5 Å of the defect. On that structure, r²SCAN, the screened hybrid HSE06 and the GGA PBEsol give each one's binding energy as the difference of two total energies (ΔSCF), without and with a whole core hole. Its electron leaves the cell, the valence electrons relax, and the atoms and the other core electrons are held. The hole has no spin, and there is no spin–orbit coupling. Such an energy holds a constant of the PAW file, so only its shift is given, from a reference in the same supercell. Our own code aligns each cell with the perfect one by its far atoms' core levels, and takes out the potential of a charged defect's images, as Kumagai and Oba's point charges (Phys. Rev. B 89, 195205) in the crystal's calculated static permittivity. Bader charges are from critic2, with the smooth valence density summed in the whole density's basins, so they can differ from all-electron ones. The warm-ups start from neutral atoms' density, which in a charged cell draws a harmless warning from VASP's mixer (BRMIX).", "definitions": "A positive shift is to a higher binding energy. It's that between two peaks of one sample, with one Fermi level, in the limit of few defects. A defect that moves the Fermi level also moves all the peaks together, which isn't counted. A charged defect's own potential is counted, with no screening by free carriers or by a nearby defect of the other sign. The initial-state part is from the Kohn–Sham core level in the ground state, and the screening part is the rest, which is negative where the electrons screen the hole better than at the reference. The final state is the one that an SCF with a closed shell reached, and there are no satellites, widths or intensities. Few atoms lie beside a dilute defect, so a shift doesn't show that its peak could be seen. A small v is a vacancy.", "lab_check": "This method missed its lab check, whose mark was a mean miss of 25%. On 36 shifts of a host's atom with one or two known bonds changed, r²SCAN's mean miss was 0.63 eV, or 56% of the measured shifts' mean size (59% in HSE06 and 52% in PBEsol). Of the 34 that were measured at 0.3 eV or more, it gave 33 the right sign and 1 almost no shift, but it gave the smaller shift of Si–H in silicon the wrong sign. All are lines of O, C, Si, Ge or As, so no metal's line was checked, and none was measured at a lone defect in a bulk crystal. They are of the same bond at a surface, at an interface or in a film, where its strain, screening and charge differ. Our shift was too large in 13 of the 14 where our defect was charged (mostly O–H), and too small in 15 of the 22 where it was neutral. On 6 shifts between two forms of a guest, mostly in heavily doped or implanted samples, r²SCAN's mean miss was 2.55 eV (89%), with every sign right. Most of that miss is from two shifts in SiO₂ between forms of opposite charge, which it made about 2.5 times too large.", "known_error": "In our tests in r²SCAN, a cell about twice as large moved 35 shifts at 16 charged defects by a mean 0.02 eV (1.5% of their mean size) and at most 0.08, and 12 shifts at 6 neutral ones by a mean 0.04 eV (6%) and at most 0.15, at a deep defect in silicon. A cutoff of 600 eV with harder PAW files for the light elements moved 20 shifts by a mean 0.01 eV (0.7%). Like atoms' core levels in the perfect cells differ by up to 0.04 eV, and mostly by under 0.01, so a shift of under 0.1 eV means little. Searching 47 defects again, with three times the random moves, found a state that was over 0.1 eV lower at 5 of their 154 stable charges (3%), all in oxides.", "notes": ["Pd's own line isn't given, as this defect is the reference for Pd's other forms in this crystal.", "With one k-point, atoms that should be alike beside a deep defect in silicon can differ in their places and shifts, and the most shifted of them is the one given. This host has shown the same error.", "In our tests on a few gas molecules, the frozen core of this PAW file for P made P 2p shifts about 8% larger than all-electron ΔSCF's in PySCF."], "lines": [{"line": "P 2p", "atom": "P2", "which": "the P whose bonds the defect changes most, or one of several such, which is on or near a site of its own, 2.3 Å from the nearest part of the defect", "neighbours_in_r²SCAN": "3 Ga at 2.30 Å and 1 Pd at 2.31 Å", "Bader_charge_in_r²SCAN_e": -0.62, "against": "the line of P in the perfect crystal", "shift_eV": {"r²SCAN": -1.35, "HSE06": -1.4, "PBEsol": -1.24}, "agreement_between_methods": "The three methods agree on the sign. They span 0.16 eV, or 12% of their mean size.", "parts_in_r²SCAN_eV": {"initial_state": -1.34, "screening": -0.01}, "alignment_and_images_included_in_r²SCAN_eV": -0.61, "reference_sites_in_r²SCAN": [{"neighbours": "4 Ga at 2.36 Å", "Bader_charge_e": -0.8}]}, {"line": "Ga 2p", "atom": "Ga10", "which": "of the Ga at and around the defect, the one with the largest initial-state shift, which is on or near a site of its own, 3.8 Å from the nearest part of the defect", "neighbours_in_r²SCAN": "4 P at 2.30 to 2.38 Å", "Bader_charge_in_r²SCAN_e": 0.77, "against": "the line of Ga in the perfect crystal", "shift_eV": {"r²SCAN": -1.07, "HSE06": -1.08, "PBEsol": -1.01}, "agreement_between_methods": "The three methods agree on the sign. They span 0.07 eV, or 7% of their mean size.", "parts_in_r²SCAN_eV": {"initial_state": -1.01, "screening": -0.06}, "alignment_and_images_included_in_r²SCAN_eV": -0.59, "reference_sites_in_r²SCAN": [{"neighbours": "4 P at 2.36 Å", "Bader_charge_e": 0.8}]}], "structure_in_r²SCAN": {"shape": "One Pd lies on a 4-fold site of Ga, with 4 P at 2.31 to 2.32 Å.", "largest_force_eV_per_Å": 0.02, "triplet_above_the_closed_shell_at_this_structure_and_k_point_eV": 0.96, "nearest_and_most_shifted_atoms": {"columns": "atom, x, y and z (Å from the defect's middle), Bader charge (e), and initial-state shift (eV; Ga 2p and P 2p) from its own site in the perfect crystal, or for one of the defect's own atoms from its reference. The initial-state shifts of Ga are rough here, with the d shell frozen, which has moved them by up to 0.6 eV, or more than their size", "rows": ["Pd1 0.000 0.000 0.000 -0.27 –", "P2 -1.332 1.330 -1.331 -0.62 -1.34", "P3 1.338 1.337 1.337 -0.63 -1.38", "P4 1.337 -1.338 -1.338 -0.63 -1.38", "P5 -1.337 -1.338 1.337 -0.63 -1.38", "Ga6 -0.062 2.687 -2.687 +0.77 -1.04", "Ga7 -2.688 2.687 -0.062 +0.77 -1.04", "Ga8 -2.688 0.061 -2.688 +0.77 -1.04", "Ga9 2.691 -2.691 -0.064 +0.77 -1.05", "Ga10 2.691 0.064 2.691 +0.77 -1.05", "Ga11 -0.065 -2.692 2.691 +0.77 -1.05", "Ga12 0.068 2.690 2.695 +0.78 -1.04", "Ga13 -2.691 -0.068 2.695 +0.78 -1.04", "Ga14 2.695 2.691 0.067 +0.78 -1.04", "Ga15 2.695 -0.068 -2.691 +0.78 -1.04", "Ga16 0.067 -2.696 -2.691 +0.78 -1.04"]}, "primitive_cell_Å": ["2.7260 -2.7260 0.0000", "-2.7260 0.0000 -2.7260", "2.7260 2.7260 0.0000"], "supercell_matrix": [[-3, -6, -3], [-3, 0, 3], [-3, 0, -3]], "nearest_image_Å": 16.4}, "run_times": ["r²SCAN relaxation in VASP, with core levels and a triplet's single point (216 atoms): 1,674 s on 16 vCPUs (AMD EPYC).", "r²SCAN relaxation of the perfect cell in VASP, with core levels (216 atoms): 505 s on 16 vCPUs (AMD EPYC).", "r²SCAN single point in VASP, and its Bader charges in critic2, 2 runs (216 atoms): 823 to 1,337 s each on 16 vCPUs (AMD EPYC).", "r²SCAN single points without a core hole and with each, in VASP, from a semilocal warm-up, 4 runs (216 atoms): 816 to 966 s each on 16 vCPUs (AMD EPYC, Intel Xeon).", "HSE06 single point without a core hole, in VASP, from a semilocal warm-up, 4 runs (216 atoms): 1,838 to 2,320 s each on 16 vCPUs (AMD EPYC).", "HSE06 single point with a core hole, in VASP, from a semilocal warm-up, 4 runs (216 atoms): 1,837 to 2,580 s each on 16 vCPUs (AMD EPYC).", "PBEsol single points without a core hole and with each, in VASP, from a semilocal warm-up, 4 runs (216 atoms): 366 to 756 s each on 16 vCPUs (AMD EPYC).", "PBEsol single point without a core hole, in VASP, from a semilocal warm-up (216 atoms): 176 s on 16 vCPUs (Intel Xeon)."]}